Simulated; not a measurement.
{"formula": "Sr2CoHfO6", "space_group": "P4/mmm", "property": "electric field gradients and quadrupole couplings", "method": {"name": "r²SCAN+U (U = 2.3 eV on Co)", "program": "dft", "known_error": "In our tests on 74 crystals, none a known magnet or with a U, 83 quadrupole couplings lay typically 10% from the measured ones, but small ones can be far off, and in four salts with nearly degenerate d orbitals Fe's Mössbauer splittings were mostly 1.6 to 3 times too large."}, "notes": ["The gradients are for atoms at rest. Vzz is the tensor's principal value of largest size. A coupling is the size of eQVzz/h, for the isotope's tabulated quadrupole moment Q (Stone, IAEA, INDC(NDS)-0833, 2021). A site's number counts its element's sites in the structure's order.", "Spin–orbit coupling is left out, which can move the gradients at and beside Hf. In our tests it moved some heavy elements' by next to nothing, and Bi's in Bi₂Se₃ by over half.", "The gradients are those of the magnetic state, whose order, uneven filling of the orbitals or slight distortion can give a site a gradient or an asymmetry that the structure's symmetry forbids. Where it makes a site's atoms differ, the largest is given. An NQR line leaves out the hyperfine field of that order, which would split it.", "The remaining notes are on the crystal's structure and ground state.", "r²SCAN+U can choose the wrong magnetic order, or give one to a crystal that really has none."], "caution": "Some of these results are doubtful; see the notes after them.", "values": {"sites": {"Sr": {"Vzz_1e21_V_per_m2": -0.47, "asymmetry": 0.0, "isotope": "87Sr", "quadrupole_coupling_size_MHz": 3.45, "highest_NQR_line_MHz": 0.575}, "Co": {"Vzz_1e21_V_per_m2": 9.5, "asymmetry": 0.0, "Vzz_axis": "along c (towards a neighbouring O)", "isotope": "59Co", "quadrupole_coupling_size_MHz": 96.5, "highest_NQR_line_MHz": 20.7}, "Hf": {"Vzz_1e21_V_per_m2": 28.0, "asymmetry": 0.0, "isotope": "177Hf", "quadrupole_coupling_size_MHz": 2282, "highest_NQR_line_MHz": 489}, "O1": {"Vzz_1e21_V_per_m2": 2.15, "asymmetry": 0.87, "isotope": "17O", "quadrupole_coupling_size_MHz": 1.33, "highest_NQR_line_MHz": 0.359}, "O2": {"Vzz_1e21_V_per_m2": 15.4, "asymmetry": 0.01, "isotope": "17O", "quadrupole_coupling_size_MHz": 9.52, "highest_NQR_line_MHz": 2.86}, "O3": {"Vzz_1e21_V_per_m2": 6.51, "asymmetry": 0.0, "isotope": "17O", "quadrupole_coupling_size_MHz": 4.03, "highest_NQR_line_MHz": 1.21}}}, "structure": {"cell": {"a": 4.053, "c": 7.739}, "sites": [["Sr", "2g", 0, 0, 0.2263], ["Co", "1c", 0.5, 0.5, 0], ["Hf", "1d", 0.5, 0.5, 0.5], ["O", "2e", 0, 0.5, 0.5], ["O", "2f", 0, 0.5, 0], ["O", "2h", 0.5, 0.5, 0.2326]], "relaxed_in": "r²SCAN+U (U = 2.3 eV on Co)", "starting_structure": "a calculated one from the Alexandria database"}, "ground_state": {"method": "r²SCAN+U", "program": "dft", "energy_above_hull_meV_per_atom": 73, "magnetic_order": "ferromagnetic"}, "notes_on_the_results": {"notes": ["By Löwdin's projections, Co's d orbitals hold 6.89 electrons, and dxy + dx²−y² − (dxz + dyz)/2 − dz² is +0.65, with z along the axis of Vzz. These counts move charge from anions to cations, so they compare only between sites with like neighbours, and to about 0.03 electron. A positive imbalance makes Vzz more positive, but uneven p orbitals, which aren't counted, often outweigh it.", "At Sr, Hf, O1, O2 and O3, a coarser mesh of k-points may change the gradient by up to a quarter, or by 0.04 × 10²¹ V/m² where it is small.", "Where the asymmetry is near 1, Vzz's sign and axis say little.", "The remaining notes are on the crystal's structure and ground state.", "Another structure of this formula, one from the Materials Project in space group Fm-3m, lies 32 meV per atom below the crystal.", "The Co ions lie on a symmetry axis and, by a rough count from the net moment, may have their d level partly filled, and no run started from a Jahn–Teller distortion that alternates from ion to ion. So r²SCAN+U could have missed a gap that needs such a distortion, or an order of the orbitals or charges.", "The electrons with a U may settle in several states, and this is the lowest that a search found in this cell.", "The crystal comes out as a metal with its U, which suits insulators: a U favours moments, and an order of charges or orbitals that would open a gap can be missed."]}, "run_times": {"this_property": ["r²SCAN+U single point with electric field gradients, 2 runs (10 atoms, spin-polarised): 31 s (1,440 k-points) and 57 s (3,150 k-points) on 16 vCPUs (AMD EPYC).", "r²SCAN+U single point (10 atoms, 784 k-points, spin-polarised): 28 s on 16 vCPUs (AMD EPYC).", "Together these used 31 vCPU-minutes."]}}